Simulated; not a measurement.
{"formula": "ZrCrMn", "space_group": "Imma", "property": "optical response and colour of a metal", "method": {"name": "r²SCAN", "program": "dft", "known_error": "In our tests on 21 metals, its reflectance near 633 nm missed the measured one by 4 percentage points in the median, but by 19 to 28 in copper, TiN and AuAl₂, and in an earlier test by 38 in VN."}, "notes": ["The spectrum is that of independent particles, without local fields or spin–orbit coupling. The free electrons' damping isn't calculated, but taken as 0.1 eV. The transitions between bands are smeared by 0.1 eV, and their lifetimes, which would smooth peaks and dips, are left out.", "A reflectance is a flat surface's at normal incidence, and the colour is that of its mirror reflection in daylight. They and ε are means over polarisations. The film is free-standing and has that mean ε, and the sunlight is AM1.5G. The sphere is far smaller than the wavelength, and a value for a range is a mean over photon energy.", "These are the figures of the magnetic order that is given, and can change much with that order. The plasma energy and colour can be far off if the moments are false.", "The lowest plasmon is taken as the first energy at which ε₁ rises through zero with an ε₂ under 2, or under 5 if that zero is sharp. The strongest peak of energy loss can lie far higher. Over 8 eV ε₁ often grazes zero, so the plasmon can be many eV wide, and another zero could have counted. Its energy hasn't been tested against measurement.", "The remaining notes are on the crystal's structure and ground state.", "r²SCAN puts the magnetic metals Cr, Fe and Co too low in energy beside many of their compounds, so one that has been made can seem unstable, most of all where that element is among its competing phases.", "r²SCAN can give a metal moments that are too large, or that the real one lacks, and can choose the wrong order.", "r²SCAN's large moments on Cr or Mn made several metals' volumes over 5% too large in our tests."], "values": {"unscreened_plasma_energy_of_free_electrons_eV": 3.38, "least_unscreened_plasma_energy_over_polarisations_eV": 2.99, "polarisation_of_plasmon_and_onset": "along b", "lowest_plasmon_eV": 8.55, "interband_onset_eV": null, "reflectance_percent": {"450 nm": 52, "550 nm": 56, "633 nm": 54, "650 nm": 54}, "permittivity_at_633_nm": {"ε1": 3.5, "ε2": 24}, "interband_ε2": {"0.5 eV": 48, "0.75 eV": 46, "1 eV": 43, "1.25 eV": 34, "1.5 eV": 29, "2 eV": 24, "3 eV": 16, "5 eV": 9.8}, "colour_CIELAB": {"L*": 79, "a*": -2, "b*": 3, "C*": 4}, "sunlight_absorbed_by_an_opaque_piece_percent": 42, "daylight_through_a_10_nm_film_percent": 20, "width_of_hyperbolic_range_eV": 0.0, "absorption_of_a_small_sphere_in_water_um2_per_um3": {"400 to 700 nm": 13, "700 to 1350 nm": 4.6}, "mean_interband_ε2_from_800_to_2500_nm": 40}, "structure": {"cell": {"a": 5.367, "b": 5.243, "c": 7.054}, "sites": [["Zr", "4e", 0, 0.25, 0.6254], ["Cr", "4c", 0.25, 0.25, 0.25], ["Mn", "4a", 0, 0, 0]], "relaxed_in": "r²SCAN", "starting_structure": "a calculated one from the Alexandria database"}, "ground_state": {"method": "r²SCAN", "program": "dft", "energy_above_hull_meV_per_atom": 48, "magnetic_order": "ferrimagnetic"}, "notes_on_the_results": {"notes": ["The free electrons' plasma energy is 3.38 eV (3.0 along a, 3.7 along b and 3.4 along c). The plasmon is given for light polarised along b, where the crystal conducts best. That polarisation's ε₁ first rises through zero at 0.59 eV, but with an ε₂ of 59 that is too damped to count as a plasmon. The lowest zero that is sharp, or has little loss, is the plasmon at 8.55 eV.", "For light polarised along b, the ε₂ of the transitions between bands is already over 1 at 0.3 eV, the lowest energy that is looked at, so no onset is given. A clear window, in which it stays under 1 just above the plasmon, is looked for only where the plasmon lies under 5 eV.", "At 633 nm, depending on the polarisation, it reflects 52% along a, 56% along b and 55% along c, a contrast of 4 points.", "The absorption of a small sphere of it in water has no strong, clear peak between 0.5 and 5 eV, but rises to 54 μm² per μm³ by 5 eV. The sphere's plasmon needs ε₁ near −3.5 and a small ε₂.", "From 2.70 eV to 3.58 eV, ε₁ is negative for one polarisation and positive for another, and that is the widest of several such stretches. But to count as hyperbolic it has to be larger in size than ε₂ in both, and no such range is 0.05 eV wide. Within that stretch it comes nearest at 3.40 eV, where ε is −2.3 + 15i along a, −1.3 + 15i along b and 1.2 + 16i along c."]}, "run_times": {"this_property": ["r²SCAN single point with independent-particle optics (6 atoms, 10×10×10 k-mesh, 104 bands, k·p interpolation between the k-points, spin-polarised): 57 s on 16 vCPUs (AMD EPYC)."]}}